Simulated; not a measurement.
{"formula": "GaAl3N4", "space_group": "Pmn2_1", "property": "spin–orbit splittings at the band edges", "method": {"name": "r²SCAN with spin–orbit coupling", "program": "dft", "known_error": "In our tests on 11 semiconductors with no atom heavier than tellurium, r²SCAN's split-off energies were typically 5% under the measured ones (in Carrier and Wei, arXiv:cond-mat/0403409), while its gaps are usually too narrow, and its spin splittings have had only one test against measurement (Sakano et al., arXiv:1205.3005)."}, "notes": ["The bands, and so the gap, were made self-consistent with spin–orbit coupling, with no atom moved.", "The remaining notes are on the crystal's structure and ground state.", "The gap in r²SCAN is typically 20 to 30% too narrow, by our tests."], "values": {"r²SCAN_gap_without_the_coupling_eV": 4.18, "r²SCAN_gap_with_the_coupling_eV": 4.18, "valence_top_at": "Γ", "conduction_bottom_at": "Γ", "valence_spin_splitting_meV": 0, "valence_spin_splitting_coefficient_α_eV_Å": "under 0.05", "conduction_spin_splitting_meV": 0, "conduction_spin_splitting_coefficient_α_eV_Å": "under 0.05"}, "measured": ["Measured on Al3GaN4 (alloy, P63mc): band gap 5.2 eV (film, doped, 295 K, photoluminescence).", "Measured on Al0.75Ga0.25N (alloy, wurtzite, P63mc): band gap 5.25 eV (film, 300 K, deep-UV photoluminescence)."], "structure": {"cell": {"a": 6.248, "b": 5.41, "c": 5.039}, "sites": [["Ga", "2a", 0, 0.1661, 0], ["Al", "2a", 0, 0.8314, 0.4996], ["Al", "4b", 0.2499, 0.3339, 0.4995], ["N", "2a", 0, 0.1651, 0.3899], ["N", "2a", 0, 0.8248, 0.876], ["N", "4b", 0.2444, 0.6631, 0.3758]], "relaxed_in": "r²SCAN", "starting_structure": "a calculated one from the Alexandria database"}, "ground_state": {"method": "r²SCAN", "program": "dft", "energy_above_hull_meV_per_atom": 2, "magnetic_order": "none"}, "notes_on_the_results": {"notes": ["Without the coupling, the valence edge at Γ has three levels within 128 meV. With it, the second pair of levels there lies 113 meV lower than the first, and the third 131 meV lower. The closest fit to one threefold level has a split-off energy of 17 meV. That doesn't count as a value, since unrelated levels can fit so small an energy by chance.", "Without the coupling, the conduction edge isn't a threefold level that lies clear of the other bands, so it gets no split-off energy.", "Spins at the valence edge: the band's two branches lie within 1 meV of each other. Near Γ they have no splitting that is linear in k, or one with a coefficient under 0.05 eV Å.", "Spins at the conduction edge: the band's two branches lie within 1 meV of each other. Near Γ they have no splitting that is linear in k, or one with a coefficient under 0.05 eV Å."]}, "run_times": {"this_property": ["r²SCAN+SOC single point with band energies (16 atoms, 54 k-points, with a search for the band edges over many further k-points): 25 s on 16 vCPUs (AMD EPYC)."]}}